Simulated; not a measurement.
{"material": "amorphous Ta₆₁Nb₁₇Bi₁₁Ge₁₁ oxide", "family": "optical oxide films and glasses", "design": {"base": "Ta", "second": "Nb", "second_percent": 17, "third": "Ge", "third_percent": 11, "fourth": "Bi", "fourth_percent": 11}, "nominal_atomic_percent": {"Bi": 3.3, "Ge": 3.3, "Nb": 5.1, "O": 70.01, "Ta": 18.29}, "method": "One cell of this glass, which learned potentials quenched from the melt and DFT then relaxed. One cell's values scatter about the glass's. Springs kept the hot anions from pairing. So fast a quench leaves more disorder than a real glass has, and the composition may really crystallise or unmix. VASP then calculated the cells in r²SCAN+rVV10 at one k-point, without spin. A cell counts as relaxed if no force is over 0.15 eV/Å. A learned potential proposes how the ions follow a strain or a field, and directions in which it slides are pinned. That can leave one cell's modulus a fifth too high. The moduli are Voigt's averages, an upper bound. Neighbours are counted within 1.32 times the cation's usual distance to its three nearest anions, and their means are over the cations. The mean bond length averages each kind of bond's median. The formation energy is from the elements' crystals and molecules, whose runs had their own cutoff and k-meshes, with no correction. The electrons' responses are plain r²SCAN's. The spectrum is of independent electrons on a finer mesh, with the empty bands raised by HSE06's shift. Tauc's line is fitted where α is 30,000 to 200,000 per cm, and no gap is given where it ends well below the cells' lowest transitions. The index is at 633 nm, from ε∞ in a finite field, with that spectrum's dispersion.", "check_against_measurements": {"summary": "Against measurements on dense films and bulk glasses of oxides and oxynitrides, this method's mean error, and its root-mean-square error in a change, were: density 1% low and 5% (45 cases); Young's modulus 18% low and 21% (29 cases); index 1% high and 3% (34 cases); dielectric constant κ 3% low and 37% (76 cases); Tauc gap 13% low and 23% (31 cases, and 1 with no value). Over amorphous materials of all sorts, they were 1% high and 2% for 50 bond lengths, and 1% high and 13% for 53 coordination numbers. No formation energy or thermal conductivity was compared.", "properties": {"density": {"bar": "met", "least_change_taken_as_resolved": "12%"}, "Young's modulus": {"bar": "missed, with an error in a change of 21% (23% among films), against a bar of 11% and 64% for predicting no change", "least_change_taken_as_resolved": "26%"}, "refractive index": {"bar": "missed, with an error in a change of 4.1% among films, against a bar of 3.5% and 19% for predicting no change", "least_change_taken_as_resolved": "7%"}, "dielectric constant κ": {"bar": "missed, with an error in a change of 37% (45% among films), against a bar of 15% and 90% for predicting no change", "least_change_taken_as_resolved": "57%"}, "Tauc gap": {"bar": "missed, with an error in a change of 23%, against a bar of 9% and 39% for predicting no change", "least_change_taken_as_resolved": "26%"}, "mean bond length": {"bar": "missed, with an error in a change of 2.7% among films, against a bar of 2% and 22% for predicting no change", "least_change_taken_as_resolved": "4%"}, "mean coordination number": {"bar": "missed, with an error in a change of 13% (15% among films), against a bar of 10% and 69% for predicting no change", "least_change_taken_as_resolved": "17%"}}}, "atoms_in_the_cell": {"Bi": 3, "Ge": 4, "Nb": 5, "O": 70, "Ta": 18}, "density_g_per_cm3": 6.765, "youngs_modulus_gpa": 100.546, "mean_coordination": 5.633, "mean_bond_length_angstrom": 2.008, "formation_energy_ev_per_atom": -2.733, "bulk_modulus_gpa": 71.63, "shear_modulus_gpa": 39.708, "failures": [], "structure_from_the_learned_potential": {"cubic_cell_side_angstrom": 11.242, "positions_angstrom": {"Bi": [[8.245, 7.396, 3.25], [3.727, 4.752, 7.161], [6.09, 7.135, 6.089]], "Ge": [[2.18, 0.668, 2.406], [7.334, 3.691, 5.892], [9.027, 0.088, 6.786], [9.4, 0.329, 3.779]], "Nb": [[0.528, 4.943, 6.485], [3.141, 8.571, 1.72], [6.543, 11.189, 9.232], [8.262, 7.703, 9.992], [0.61, 9.192, 4.034]], "O": [[0.915, 10.168, 9.383], [8.727, 8.438, 0.671], [4.638, 8.986, 6.123], [8.337, 3.967, 4.48], [8.532, 10.735, 2.516], [1.643, 7.677, 2.953], [10.88, 8.041, 5.052], [6.556, 9.964, 1.219], [5.542, 3.865, 2.88], [10.218, 5.706, 3.424], [1.334, 8.673, 0.347], [3.889, 8.723, 0.064], [9.401, 3.962, 1.551], [1.853, 5.937, 7.223], [7.597, 0.683, 10.851], [4.37, 2.482, 7.694], [8.425, 7.474, 8.141], [2.072, 5.634, 1.26], [8.393, 3.134, 7.156], [3.12, 4.414, 3.374], [6.174, 2.461, 5.346], [4.963, 6.904, 8.003], [6.487, 6.27, 3.554], [1.98, 10.165, 2.631], [6.963, 9.058, 3.966], [6.443, 7.398, 10.325], [8.249, 0.624, 8.29], [1.399, 6.474, 9.824], [6.406, 5.004, 6.495], [11.143, 3.674, 7.875], [10.555, 8.846, 2.569], [10.87, 10.77, 4.32], [8.861, 6.029, 10.635], [1.257, 5.515, 4.655], [9.163, 3.466, 9.901], [10.2, 5.89, 6.717], [4.331, 6.173, 5.075], [4.118, 6.966, 2.182], [5.208, 1.185, 9.849], [0.653, 3.882, 2.694], [10.412, 8.141, 10.064], [10.683, 1.455, 9.736], [3.801, 1.348, 2.252], [10.871, 6.439, 1.122], [9.809, 1.863, 3.132], [5.148, 0.212, 4.567], [3.884, 6.22, 10.386], [6.514, 1.088, 2.696], [10.324, 10.528, 0.273], [9.267, 9.628, 6.792], [2.09, 3.545, 6.203], [3.733, 2.34, 4.827], [8.415, 7.271, 5.343], [2.794, 4.012, 8.969], [1.265, 0.963, 0.968], [2.242, 1.179, 9.756], [5.996, 0.296, 7.355], [1.918, 9.299, 5.474], [11.122, 3.464, 5.017], [3.282, 0.123, 6.895], [8.35, 0.452, 5.19], [1.498, 1.517, 3.757], [3.5, 3.38, 11.187], [0.54, 4.22, 10.832], [5.438, 9.655, 9.168], [10.402, 1.134, 7.028], [2.899, 8.564, 8.557], [0.188, 8.092, 7.633], [4.425, 9.584, 2.659], [7.906, 9.687, 9.933]], "Ta": [[9.968, 4.57, 11.151], [0.985, 8.204, 9.27], [2.376, 5.021, 10.763], [1.887, 3.295, 4.318], [0.83, 5.831, 2.794], [3.644, 2.318, 9.626], [0.552, 0.31, 10.565], [5.131, 2.119, 3.404], [4.701, 7.781, 9.649], [6.115, 10.395, 3.027], [4.791, 1.195, 6.277], [9.792, 2.506, 8.278], [3.128, 9.51, 6.854], [8.299, 10.486, 0.524], [9.703, 7.776, 6.644], [4.709, 5.611, 3.34], [9.914, 3.725, 3.484], [10.766, 8.298, 0.793]]}}, "structure_relaxed_by_dft": {"cubic_cell_side_angstrom": 11.223, "positions_angstrom": {"Bi": [[8.29, 7.359, 3.239], [3.792, 4.809, 7.149], [6.103, 7.15, 6.008]], "Ge": [[2.175, 0.667, 2.399], [7.319, 3.687, 5.881], [9.027, 0.1, 6.776], [9.384, 0.33, 3.776]], "Nb": [[0.566, 4.954, 6.47], [3.166, 8.559, 1.732], [6.537, 11.175, 9.21], [8.23, 7.692, 9.969], [0.622, 9.161, 4.033]], "O": [[0.904, 10.156, 9.327], [8.692, 8.422, 0.668], [4.595, 8.975, 6.142], [8.318, 3.948, 4.464], [8.494, 10.699, 2.538], [1.637, 7.672, 2.941], [10.884, 7.985, 5.042], [6.519, 9.963, 1.218], [5.569, 3.869, 2.853], [10.172, 5.702, 3.41], [1.325, 8.665, 0.312], [3.897, 8.734, 0.076], [9.369, 3.952, 1.552], [1.885, 5.981, 7.184], [7.582, 0.692, 10.832], [4.387, 2.49, 7.678], [8.4, 7.488, 8.116], [2.064, 5.616, 1.27], [8.37, 3.114, 7.145], [3.135, 4.358, 3.369], [6.132, 2.478, 5.327], [4.945, 6.897, 7.98], [6.459, 6.282, 3.63], [1.966, 10.139, 2.62], [6.966, 9.027, 3.989], [6.418, 7.376, 10.305], [8.238, 0.617, 8.28], [1.367, 6.44, 9.802], [6.401, 5.012, 6.486], [11.16, 3.674, 7.868], [10.497, 8.79, 2.587], [10.843, 10.729, 4.316], [8.836, 6.021, 10.602], [1.254, 5.514, 4.627], [9.145, 3.463, 9.882], [10.206, 5.879, 6.767], [4.287, 6.135, 5.071], [4.115, 6.941, 2.164], [5.199, 1.189, 9.821], [0.646, 3.876, 2.698], [10.378, 8.13, 10.036], [10.638, 1.446, 9.731], [3.81, 1.305, 2.241], [10.842, 6.438, 1.103], [9.81, 1.845, 3.093], [5.17, 0.199, 4.568], [3.845, 6.231, 10.378], [6.521, 1.101, 2.702], [10.306, 10.477, 0.284], [9.27, 9.619, 6.737], [2.117, 3.573, 6.198], [3.7, 2.273, 4.808], [8.419, 7.233, 5.344], [2.786, 4.017, 8.955], [1.26, 0.952, 0.958], [2.225, 1.175, 9.722], [5.989, 0.28, 7.34], [1.915, 9.3, 5.451], [11.1, 3.469, 5.023], [3.256, 0.131, 6.9], [8.335, 0.491, 5.185], [1.46, 1.507, 3.738], [3.491, 3.365, 11.184], [0.536, 4.197, 10.822], [5.416, 9.636, 9.157], [10.417, 1.132, 7.022], [2.899, 8.54, 8.596], [0.215, 8.111, 7.597], [4.429, 9.554, 2.697], [7.882, 9.681, 9.915]], "Ta": [[9.949, 4.572, 11.139], [0.979, 8.183, 9.265], [2.375, 4.997, 10.734], [1.887, 3.276, 4.324], [0.815, 5.836, 2.761], [3.634, 2.318, 9.603], [0.552, 0.303, 10.529], [5.131, 2.126, 3.395], [4.68, 7.789, 9.618], [6.133, 10.38, 3.056], [4.768, 1.191, 6.271], [9.798, 2.52, 8.262], [3.085, 9.5, 6.877], [8.261, 10.467, 0.533], [9.714, 7.76, 6.644], [4.706, 5.584, 3.333], [9.902, 3.709, 3.473], [10.735, 8.326, 0.786]]}}, "run_times": ["melt and quench on the learned potential PET-MAD-S 1.6 (with VASP's single points, to correct its pressure), 6 runs (97 to 103 atoms): 7,673 to 9,309 s each on 4 vCPUs (AMD EPYC).", "r²SCAN+rVV10 relaxation in VASP, 6 runs (97 to 103 atoms): 792 to 4,787 s each on 16 vCPUs (AMD EPYC, Intel Xeon).", "r²SCAN response to a field in VASP, 4 runs (97 to 103 atoms): 1,415 to 4,043 s each on 16 vCPUs (AMD EPYC, Intel Xeon).", "r²SCAN response to a field in VASP (again, by damped steps, as the Born charges had missed their sum rule), 2 runs (97 atoms): 2,419 to 2,564 s each on 16 vCPUs (Intel Xeon).", "r²SCAN+rVV10 force constants in VASP, 4 runs (97 to 103 atoms): 881 to 1,728 s each on 16 vCPUs (AMD EPYC, Intel Xeon).", "r²SCAN+rVV10 elastic constants in VASP, 6 runs (97 to 103 atoms): 1,582 to 2,483 s each on 16 vCPUs (AMD EPYC, Intel Xeon).", "HSE06 levels in VASP, 4 runs (97 to 103 atoms): 272 to 502 s each on 16 vCPUs (AMD EPYC, Intel Xeon).", "r²SCAN optical spectrum in VASP, 4 runs (97 to 103 atoms): 494 to 1,239 s each on 16 vCPUs (AMD EPYC, Intel Xeon)."]}